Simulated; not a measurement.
{"formula": "Sc3MgGa", "space_group": "Cmcm", "property": "plasma frequency and Fermi velocity", "method": {"name": "r²SCAN", "program": "The DFT code and BoltzTraP2 26.3.1", "known_error": "In our tests on 28 metals, its plasma frequencies missed the measured ones by 13% in the median and were mostly too high, most of all in the magnets Fe and FeSn, at 1.7 and 2.6 times the measured."}, "notes": ["BoltzTraP2 interpolated the bands from 2940 irreducible k-points. The sums over the Fermi surface are at 300 K, without spin–orbit coupling. The plasma frequency is Drude's, unscreened. All electrons are taken to have one mean free path λ, which isn't calculated. Correlations that make electrons heavier are left out.", "These are the figures of the magnetic order that is given, and can change much with that order.", "The remaining notes are on the crystal's structure and ground state.", "r²SCAN can give a metal moments that are too large, or that the real one lacks, and can choose the wrong order."], "structure": {"cell": {"a": 4.771, "b": 18.788, "c": 4.77}, "sites": [["Sc", "4c", 0, 0.0569, 0.25], ["Sc", "4c", 0, 0.2498, 0.25], ["Sc", "4c", 0, 0.4414, 0.25], ["Mg", "4c", 0, 0.8461, 0.25], ["Ga", "4c", 0, 0.6573, 0.25]], "relaxed_in": "r²SCAN", "starting_structure": "a calculated one from the Alexandria database"}, "values": {"plasma_frequency_eV": 2.17, "rms_fermi_velocity_1e5_m_per_s": 2.31, "resistivity_times_mean_free_path_1e-16_ohm_m2": 26.2, "lowest_plasma_frequency_eV": 1.91, "highest_plasma_frequency_eV": 2.43, "resistivity_times_mean_free_path_along_best_axis_1e-16_ohm_m2": 21.2, "resistivity_times_mean_free_path_along_worst_axis_1e-16_ohm_m2": 33.4, "spin_polarisation_of_current_percent": -10}, "ground_state": {"method": "r²SCAN", "program": "dft", "energy_above_hull_meV_per_atom": 48, "magnetic_order": "ferrimagnetic"}, "notes_on_the_results": {"notes": ["The plasma frequency is 2.43 eV along b, 2.13 along c and 1.91 along a, with a root mean square of 2.17.", "The resistivity times λ is 21.2 × 10⁻¹⁶ Ω m² along b, 26.7 along c and 33.4 along a, with a harmonic mean of 26.2.", "The mean plasma frequency is 1.45 eV for the majority spin and 1.61 eV for the minority spin, which add in squares. In these sums the two spins have 0.32 and 0.40 states per eV and atom, with root-mean-square velocities of 2.31 and 2.30 × 10⁵ m/s. With one relaxation time, the current's spin polarisation is 10%, in favour of the minority spin."]}, "run_times": {"this_property": ["r²SCAN single point with band energies, 11 runs (10 atoms, 448 k-points, spin-polarised): from 23 s (bands at 79 k-points) to 58 s (bands at 980 k-points) on 16 vCPUs (AMD EPYC), summing to 8.3 min.", "BoltzTraP2, band interpolation and Boltzmann transport, 5 runs (10 atoms): from 4 s (16 bands, 79 irreducible k-points) to 46 s (16 bands, 2,940 irreducible k-points) on 4 vCPUs (AMD EPYC), summing to 68 s.", "Together these used 2.3 vCPU-hours."]}}